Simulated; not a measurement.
{"formula": "C16H20O", "space_group": "P2_1", "property": "band gap under pressure", "method": {"name": "r²SCAN+rVV10, from cells of slightly less and more volume with the shape and atoms relaxed, at 0 K", "program": "dft", "known_error": "In our tests of r²SCAN on nine mostly stiff crystals without moments, the gap's dE/d ln V was on average 1.0 eV from the measured one and its dE/dP 7 meV per GPa, though a soft crystal's error per GPa can be many times that."}, "notes": ["Its molecules, chains or layers are only weakly bound to one another, so the modulus, and any slope per GPa, is rough.", "The remaining notes are on the crystal's structure and ground state.", "In a crystal of molecules, the gap in r²SCAN+rVV10 was typically 35 to 45% narrower than by G₀W₀ in our tests."], "caution": "Some of these results are doubtful; see the notes after them.", "values": {"gap_slope_with_pressure_meV_per_GPa": -243, "gap_slope_with_log_volume_eV": 2.51, "least_direct_gap_slope_with_log_volume_eV": 0.99, "hydrostatic_bulk_modulus_GPa": 10.3}, "structure": {"cell": {"a": 11.522, "b": 4.582, "c": 11.968, "beta": 93}, "sites": [["C", "2a", -0.0034, 0, 0.1609], ["C", "2a", 0.0032, 0.8771, 0.2796], ["C", "2a", 0.1061, 0.9286, 0.1], ["C", "2a", 0.1123, 0.9832, 0.3473], ["C", "2a", 0.1159, 0.8461, 0.4621], ["C", "2a", 0.1986, 0.6754, 0.5024], ["C", "2a", 0.2142, 0.0403, 0.1659], ["C", "2a", 0.222, 0.9226, 0.2853], ["C", "2a", 0.2824, 0.5074, 0.5421], ["C", "2a", 0.3179, 0.4948, 0.8043], ["C", "2a", 0.3272, 0.3409, 0.9043], ["C", "2a", 0.3849, 0.6188, 0.6144], ["C", "2a", 0.3975, 0.4486, 0.7223], ["C", "2a", 0.4156, 0.1368, 0.9229], ["C", "2a", 0.4859, 0.2445, 0.7413], ["C", "2a", 0.4947, 0.0889, 0.8412], ["H", "2a", 0.0062, 0.6378, 0.2756], ["H", "2a", 0.0144, 0.7379, 0.836], ["H", "2a", 0.041, 0.8869, 0.5119], ["H", "2a", 0.0747, 0.4331, 0.6766], ["H", "2a", 0.0804, 0.4139, 0.8852], ["H", "2a", 0.1009, 0.0208, 0.0155], ["H", "2a", 0.1042, 0.221, 0.3581], ["H", "2a", 0.1125, 0.6909, 0.09], ["H", "2a", 0.2115, 0.2798, 0.1683], ["H", "2a", 0.2358, 0.6855, 0.2831], ["H", "2a", 0.25, 0.6571, 0.7904], ["H", "2a", 0.2665, 0.383, 0.9688], ["H", "2a", 0.2796, 0.2734, 0.5257], ["H", "2a", 0.2928, 0.9802, 0.124], ["H", "2a", 0.2975, 0.0149, 0.3319], ["H", "2a", 0.3692, 0.8482, 0.6344], ["H", "2a", 0.4238, 0.016, 1.0007], ["H", "2a", 0.4367, 0.4289, 0.1451], ["H", "2a", 0.4516, 0.7075, 0.3217], ["H", "2a", 0.4972, 0.7795, 0.5128], ["O", "2a", 0.4903, 0.5981, 0.5568]], "relaxed_in": "r²SCAN+rVV10", "starting_structure": "a measured one from the Crystallography Open Database"}, "ground_state": {"method": "r²SCAN+rVV10", "program": "dft", "energy_above_hull_meV_per_atom": 156, "band_gap_eV": 4.13, "magnetic_order": "none"}, "notes_on_the_results": {"notes": ["With 2% less and more volume (steps of 0.02 in ln V), and the shape and atoms relaxed, the pressure changes by +0.22 and −0.19 GPa, which is a bulk modulus of 10.3 GPa. Each 1% of volume changes a by 0.37%, b by 0.57% and c by 0.07%, and the angles too.", "The r²SCAN+rVV10 gap changes by −51 meV when squeezed and by +50 meV when stretched, so dE/d ln V is 2.51 eV and dE/dP is −242.9 meV per GPa.", "The least direct gap changes by −19 meV when squeezed and by +20 meV when stretched, so its dE/d ln V is 0.99 eV and its dE/dP is −95.8 meV per GPa.", "A slope of under 1 eV in the volume is within the method's error, so even its sign is unsure.", "The remaining notes are on the crystal's structure and ground state.", "Its volume ends 6% smaller than in the measured structure from which it began. The calculation leaves out thermal and zero-point expansion."]}, "run_times": {"this_property": ["r²SCAN+rVV10 relaxation in a fixed cell, 9 runs (74 atoms, 72 k-points): from 17 s (1 step) to 5.2 min (12 steps) on 16 vCPUs, summing to 19 min.", "r²SCAN+rVV10 single point with band energies, 3 runs (74 atoms, bands at 42 k-points): from 33 s (16 k-points) to 40 s (20 k-points) on 16 vCPUs (Intel Xeon), summing to 1.9 min.", "Together these used 5.6 vCPU-hours."]}}